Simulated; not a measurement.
{"formula": "W(PO4)F", "space_group": "C2/c", "property": "electronic permittivity and Born charges", "method": {"name": "HSE06 perturbation theory, with the ions held, on the structure from r²SCAN+U (U = 3 eV on W), in its magnetic order and averaged over that order's domains", "program": "dft", "known_error": "In our tests of HSE06 on 15 magnetic insulators, beside four in which it gave no value or didn't finish, the electronic permittivity was typically 6% from the measured one, and no crystal's mean error was much over 10%, except in two compounds of Eu, whose values were 20 and 51% too high, but no tested crystal had a moment on a 4d or 5d metal."}, "notes": ["The indices and the reflectance, at normal incidence, hold well below the gap and above the vibrations, and the polarisability is by Clausius and Mossotti's relation. A single permittivity is a mean over directions, and the single index and the reflectance follow from the mean electronic permittivity. The principal indices are listed lowest first, and the birefringence is their spread.", "Tensors have x along a and y in the plane of a and b, and a Born tensor is that of the atom at its site's listed position, with a row for each direction of the field. An element's sites are numbered in the structure's order.", "The structure's stability wasn't tested in HSE06.", "The values leave out spin–orbit coupling.", "The remaining notes are on the crystal's structure and ground state.", "The gap in r²SCAN+U may be too narrow, but a U on Mo or W can also open a gap in a crystal that is really a metal.", "The magnetic orders were compared without spin–orbit coupling, which is strong on W, and can change which is lowest.", "r²SCAN+U can choose the wrong magnetic order, or give one to a crystal that really has none."], "caution": "The crystal's structure or ground state is in some doubt; see the notes after the results.", "values": {"electronic_permittivity": 3.14, "refractive_index": 1.77, "principal_refractive_indices": [1.734, 1.769, 1.813], "birefringence": 0.079, "reflectance_below_the_gap": 0.078, "electronic_polarisability_Å3_per_formula_unit": 9.37, "electronic_permittivity_tensor": [[3.16, 0, -0.14], [0, 3.13, 0], [-0.14, 0, 3.13]], "born_charges_e": [{"site": "W", "mean": 5.02, "tensor": [[5.28, 1.09, -0.08], [1.42, 4.92, 0.43], [-0.8, 0.67, 4.87]]}, {"site": "P", "mean": 4.59, "tensor": [[4.43, 0, -1.35], [0, 4.8, 0], [0.11, 0, 4.55]]}, {"site": "O1", "mean": -2.18, "tensor": [[-2.98, -1.01, 1.42], [-1.16, -1.75, 0.75], [1.2, 0.55, -1.82]]}, {"site": "O2", "mean": -2.02, "tensor": [[-1.4, -0.63, -0.24], [-0.58, -2.83, -1.17], [-0.37, -1.22, -1.84]]}, {"site": "F", "mean": -1.21, "tensor": [[-0.96, 0, -0.93], [0, -0.55, 0], [-0.96, 0, -2.11]]}]}, "structure": {"cell": {"a": 7.1, "b": 7.883, "c": 7.542, "beta": 116.7}, "sites": [["W", "4c", 0.25, 0.25, 0], ["P", "4e", 0, 0.0899, 0.25], ["O", "8f", 0.048, 0.203, 0.1107], ["O", "8f", 0.193, 0.0203, 0.875], ["F", "4e", 0, 0.6566, 0.25]], "relaxed_in": "r²SCAN+U (U = 3 eV on W)", "starting_structure": "a calculated one from the Alexandria database"}, "ground_state": {"method": "r²SCAN+U", "program": "dft", "energy_above_hull_meV_per_atom": 0, "magnetic_order": "antiferromagnetic"}, "notes_on_the_results": {"notes": ["The remaining notes are on the crystal's structure and ground state.", "The crystal's relaxation began in space group P-1 with 14 atoms in the primitive cell, and ended within 0.03 Å of the higher symmetry of space group C2/c.", "In rougher runs, whose k-points may differ, another magnetic order lies only 2.8 meV per W above the one that is given, and has a gap in r²SCAN+U that is about 0.3 eV narrower."]}, "run_times": {"this_property": ["HSE06 single point (28 atoms, 18 k-points, spin-polarised): 6.7 min on 16 vCPUs (AMD EPYC).", "HSE06 DFPT permittivity and Born charges with their ground state (28 atoms, 18 k-points, further k-points of its own for the field's response, spin-polarised): 5.6 min on 32 vCPUs (AMD EPYC).", "Together these used 4.8 vCPU-hours."]}}